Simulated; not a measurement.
{"title": "SF₆ breaking its S–F bond, on bare Ni(111)", "sort": "an etchant's dissociation", "process": "chemical etching, by neutral molecules or atoms in a vacuum, with no ions, light or solvent", "equation": "the surface + SF₆(g) → 3 F (each on 1 Ni) + SF₃ (near the surface, with no covalent bond to it), where the SF₃ is held as a cation, with a Bader charge of +0.7", "notation": "A star marks an atom that is bound to the rest of the solid, a dot a dangling bond, and (g) one molecule or atom in the gas.", "surface": "bare Ni(111).", "molecules": ["SF₆, sulfur hexafluoride"], "series": [{"series": "A molecule breaks one of its bonds on a bare surface (the surface: bare Ni(111))", "what_changes": "the etchant", "here": "SF₆"}, {"series": "A molecule breaks one of its bonds on a bare surface (the etchant: SF₆)", "what_changes": "the surface and its site", "here": "bare Ni(111)"}], "method": {"slab": "The slab was cut from the bulk crystal, with 4 atomic layers. The lowest 2 are held at the bulk's places. For this record DFT relaxed all but the 32 held atoms of the slab's 64 (Ni₆₄), in a periodic cell of 9.80 by 9.80 Å at 120° (0.83 nm²) that is 25 Å high.", "dft": "Plane-wave PAW DFT, with a cutoff of 570 eV (around which the plane waves fade out), a 3×3 mesh of k-points shifted from Γ by 0.5 and 0.5 of a step, Gaussian smearing of 0.2 eV and a dipole correction. Each gas is one molecule in a box, at the same cutoff. Structures were converged on r²SCAN+rVV10's own forces, to 0.03 eV/Å unless a doubt says otherwise, by our optimiser, in which a learned potential only chooses the next point. Each energy is then a single point with a search for lower electronic states, magnetic ones included. That search keeps the metal's magnetic order.", "search": "Paths were searched with the potential PET-MAD (PET-MAD-S 1.6, learned from r²SCAN without spin), with D3(BJ) added. From 2 choices of reacting atoms it relaxed 307 poses with the bonds half made, tried to climb from 28 of them to saddles, and drove the bonds from 30 other starts, and found 20 paths, repeats included. The choices were of these sorts: with only F drawn to Ni; with F drawn to Ni and S to Ni. 3 of the lowest paths were then tried in DFT. The record gives one that runs downhill from the gas if there is one, and otherwise the lowest, preferring those without side reactions. Each saddle has a negative curvature in DFT, and was followed down on both sides. A lower path, or another reaction altogether, may exist. Any barrier between the gas and the path's start wasn't searched for in DFT. Beside those counts, a second search from 28 new starts, with another learned potential, offered DFT no further path. The lowest product was sought from poses of the whole gas, and then by 881 relaxations in another learned potential, with the fragments set down at random sites or as in like cases' products. DFT relaxed 5 of the forms that those searches gave, and 1 more, built by rule from this or like cases' products. The times that are listed leave out those searches' runs on the potentials.", "zero_point_terms": "They are harmonic, from the vibrations of 8 atoms at and around the reacting bonds, with all the others held.", "warnings": "The optimiser's points go through the program's interface for dynamics, which can warn of a trajectory's energy whenever the search jumps to an unrelated structure. A real change of electronic state at a given structure shows against its single point, and is then listed as a doubt."}, "known_errors": ["This sort of step hasn't been checked against measurements. Where 17 saddles from the same search were set against experiments, mostly for small molecules on silicon and metals, r²SCAN+rVV10's energy from the gas was off by 0.38 eV on average (70% of their mean size), and too low in 16. In a related check of 14 measured bonds of H, O, Cl and I atoms to metals, r²SCAN+rVV10 overbound by a mean 12% (28% in the four with a halogen), where RPBE erred by 5%.", "In a random 44 steps with a whole barrier, a harder search from another seed moved that by a mean 0.04 eV (3%), and lowered no highest saddle by over 0.05 eV, but in two it found only a barrier 0.3 or 0.5 eV (5 or 48%) higher. Of eight with a partial or stray path, it lowered one by 1.05 eV (75% of those barriers' mean). Of 11 with no barrier, it gave a saddle in one. ", "Energies are electronic ones, extrapolated to no smearing, with no zero-point, thermal or entropy terms and no spin–orbit coupling. They hold for this slab and coverage, and the slab's size wasn't varied for this case."], "doubts": ["Some of these results are doubtful; see the notes after them."], "reacting_bonds": {"mechanism_searched": "One S–F bond parts. The halves were drawn towards open atoms of the surface, but are free to end anywhere, or to part further.", "site_and_mechanism": "with only F drawn to Ni", "bonds_to_break": ["F66–S65"], "pairs_that_the_search_drew_together": ["Ni49–F66"]}, "outcome": "One saddle was found on the path. The lowest product found with the same fragments as the path's end is 3 F (each on 3 Ni) + SF₃ (on 4 Ni). A separate search gave no usable product with just one of the gas's bonds parted.", "values": [{"quantity": "barrier", "definition": "The energy of the saddle less that of the path's start.", "eV": {"r²SCAN+rVV10": 0.35, "rev-vdW-DF2": 0.31, "RPBE": 0.62}, "agreement": "The slab's 2 methods with dispersion span 0.04 eV, or 11% of r²SCAN+rVV10's value.", "zero_point_term_to_add_eV": {"r²SCAN+rVV10": -0.13}}, {"quantity": "saddle's energy from the gas", "definition": "The energy of the saddle less that of the reactants apart. It's negative where the saddle lies below the gas's level.", "eV": {"r²SCAN+rVV10": 0.06, "rev-vdW-DF2": 0.14, "RPBE": 0.82}, "zero_point_term_to_add_eV": {"r²SCAN+rVV10": -0.13}}, {"quantity": "reverse barrier", "definition": "The energy of the saddle less that of the path's end.", "eV": {"r²SCAN+rVV10": 2.33, "rev-vdW-DF2": 2.03, "RPBE": 1.95}, "agreement": "The slab's 2 methods with dispersion span 0.30 eV, or 13% of r²SCAN+rVV10's value.", "zero_point_term_to_add_eV": {"r²SCAN+rVV10": 0.05}}, {"quantity": "largest rise", "definition": "Each method's own largest rise from one state to a later one, between the reactants and the products, among the states that it calculated. In r²SCAN+rVV10 it's from the path's start to the saddle.", "eV": {"r²SCAN+rVV10": 0.35, "rev-vdW-DF2": 0.31, "RPBE": 0.82}, "agreement": "The slab's 2 methods with dispersion span 0.04 eV, or 11% of r²SCAN+rVV10's value.", "zero_point_term_to_add_eV": {"r²SCAN+rVV10": -0.13}}, {"quantity": "adsorption energy", "definition": "The energy of the path's start less that of the reactants apart. It's negative where the gas binds, before it reacts. Only places near the reacting sites were searched.", "eV": {"r²SCAN+rVV10": -0.28, "rev-vdW-DF2": -0.18, "RPBE": 0.2}, "zero_point_term_to_add_eV": {"r²SCAN+rVV10": 0.0}}, {"quantity": "reaction energy", "definition": "The energy of the path's end less that of the reactants apart. It's negative where the step releases energy. The product is the minimum in which this path ends, and may not be the lowest.", "eV": {"r²SCAN+rVV10": -2.27, "rev-vdW-DF2": -1.9, "RPBE": -1.13}, "zero_point_term_to_add_eV": {"r²SCAN+rVV10": -0.18}}, {"quantity": "reaction energy to the lowest product found", "definition": "The energy of splitting into the same fragments, to the lowest product found, which DFT relaxed from a start that was built by rule from this or a like case's product. No path to that product was calculated. This case's series take this value. In it S65 is bonded to F69, F66, F71 and Ni54; F67 is bonded to Ni57, Ni62 and Ni58; F68 is bonded to Ni52, Ni56 and Ni51; F70 is bonded to Ni64, Ni61 and Ni49.", "eV": {"r²SCAN+rVV10": -4.88, "rev-vdW-DF2": -3.37, "RPBE": -2.01}}], "rate_constants": {"about": "log₁₀ of rates in s⁻¹ over one saddle at one site, by harmonic transition-state theory. Each takes its method's energies, and r²SCAN+rVV10's quantum vibrations of the atoms that the zero-point terms cover, with those under 50 cm⁻¹ raised to that. The spread is that of the methods with dispersion. It isn't the whole error, since tunnelling, other paths, anharmonic motion and the other atoms' entropy are left out. None is given where a barrier is too low for the theory, or from a molecule that the method binds by under 3kT. They haven't been checked against measurements, and aren't rates of growth or etching.", "tables": [{"of": "From the gas over the saddle. It's for a free site and an ideal gas at 1 Torr, and holds while adsorbed molecules mostly desorb again. None is given where they would mostly fill the site.", "rates": [{"celsius": 25, "log10_per_second": {"r²SCAN+rVV10": 3.0, "rev-vdW-DF2": 1.8, "RPBE": -9.7}, "spread_in_decades": 1.2}, {"celsius": 250, "log10_per_second": {"r²SCAN+rVV10": 3.4, "rev-vdW-DF2": 2.7, "RPBE": -3.9}, "spread_in_decades": 0.7}, {"celsius": 600, "log10_per_second": {"r²SCAN+rVV10": 3.9, "rev-vdW-DF2": 3.5, "RPBE": -0.5}, "spread_in_decades": 0.4}]}, {"of": "From the path's start over the saddle. The molecule can desorb instead, so this doesn't rank gases by how readily they react.", "rates": [{"celsius": 25, "log10_per_second": {"r²SCAN+rVV10": 9.0, "rev-vdW-DF2": 9.6, "RPBE": null}, "spread_in_decades": 0.6}, {"celsius": 250, "log10_per_second": {"r²SCAN+rVV10": 11.0, "rev-vdW-DF2": 11.3, "RPBE": null}, "spread_in_decades": 0.3}, {"celsius": 600, "log10_per_second": {"r²SCAN+rVV10": 12.1, "rev-vdW-DF2": null, "RPBE": null}}]}, {"of": "Backwards from the path's end over the saddle.", "rates": [{"celsius": 25, "log10_per_second": {"r²SCAN+rVV10": -29.1, "rev-vdW-DF2": -24.1, "RPBE": -22.6}, "spread_in_decades": 5.0}, {"celsius": 250, "log10_per_second": {"r²SCAN+rVV10": -12.1, "rev-vdW-DF2": -9.2, "RPBE": -8.3}, "spread_in_decades": 2.9}, {"celsius": 600, "log10_per_second": {"r²SCAN+rVV10": -3.0, "rev-vdW-DF2": -1.3, "RPBE": -0.8}, "spread_in_decades": 1.7}]}]}, "states": {"about": "All of these are r²SCAN+rVV10's, unless a key names another method. An atom's number is its place in the cell, and a bonded neighbour is any atom within about 1.3 times the sum of the covalent radii, which at a saddle can be a mere contact. Energies count from the surface before the step, with any arriving gas far away. An imaginary wavenumber is from DFT's curvature along a direction that the optimiser's model gave, so its size is a lower limit. Atoms' moments are Hirshfeld's. Where a molecule has no bound empty level, its LUMO is a state of its box. A d band's centre is taken from 10 eV below the Fermi level to 5 eV above. The dipole is the whole cell's, and is positive where its positive end is on top.", "in_order": [{"state": "the surface before the step", "is": "a minimum", "bonded_neighbours_Å": {"Ni49": "9 Ni at 2.44 to 2.45"}, "bader_charges_e": {"Ni49": -0.03}, "moments_muB": {"cell": 50.64, "Ni49": 0.81}, "work_function_eV": 4.99, "d_band_centres_from_the_fermi_level_eV": {"Ni49": -1.93}, "cell's_moment_by_method_muB": {"r²SCAN+rVV10": 50.6, "rev-vdW-DF2": 41.1, "RPBE": 41.9}, "dipole_e_Å": 0.0}, {"state": "the arriving gas", "is": "a molecule of SF₆", "lengths_Å": {"F66–S65": 1.57}, "bonded_neighbours_Å": {"S65": "F67 1.57, F71 1.57, F69 1.57, F70 1.57, F66 1.57, F68 1.57", "F66": "S65 1.57"}, "bader_charges_e": {"S65": 4.15, "F66": -0.69}, "homo_lumo_gap_eV": {"r²SCAN+rVV10": 8.23}}, {"state": "the path's start", "is": "a minimum", "energy_eV": -0.28, "lengths_Å": {"F66–S65": 1.58, "Ni49–F66": 3.08}, "bonded_neighbours_Å": {"Ni49": "9 Ni at 2.44 to 2.45", "S65": "F68 1.57, F70 1.57, F71 1.57, F66 1.58, F67 1.58, F69 1.58", "F66": "S65 1.58"}, "bader_charges_e": {"Ni49": -0.01, "S65": 4.13, "F66": -0.71, "sum over the atoms from the gas": -0.07}, "moments_muB": {"cell": 50.62, "Ni49": 0.81, "S65": 0.0, "F66": 0.0}, "work_function_eV": 4.79, "dipole_e_Å": 0.09}, {"state": "the saddle", "is": "a saddle", "energy_eV": 0.06, "lengths_Å": {"F66–S65": 1.71, "Ni49–F66": 2.29}, "imaginary_wavenumber_per_cm": 430, "bonded_neighbours_Å": {"Ni49": "9 Ni at 2.45 to 2.48", "S65": "F71 1.59, F68 1.59, F70 1.59, F67 1.70, F69 1.71, F66 1.71", "F66": "S65 1.71"}, "bader_charges_e": {"Ni49": 0.1, "S65": 3.38, "F66": -0.61, "sum over the atoms from the gas": -0.45}, "moments_muB": {"cell": 50.55, "Ni49": 0.84, "S65": -0.07, "F66": -0.02}, "work_function_eV": 4.97, "dipole_e_Å": 0.01}, {"state": "the path's end", "is": "a minimum", "energy_eV": -2.27, "lengths_Å": {"F66–S65": 2.28, "Ni49–F66": 1.9}, "bonded_neighbours_Å": {"Ni49": "F66 1.90, 9 Ni at 2.45 to 2.49", "S65": "F71 1.56, F68 1.57, F70 1.57", "F66": "Ni49 1.90"}, "bader_charges_e": {"Ni49": 0.25, "S65": 2.69, "F66": -0.69, "sum over the atoms from the gas": -1.43}, "moments_muB": {"cell": 51.16, "Ni49": 0.86, "S65": 0.0, "F66": 0.03}, "work_function_eV": 5.24, "dipole_e_Å": -0.12, "other_bonds_since_the_reactants": "Ni52–F67 and Ni53–F69 formed, and S65–F67 and S65–F69 parted"}]}, "structures": {"about": "Positions in Å of the reacting groups and the atoms that hold them, with the vacuum along +z. The minima and saddles are r²SCAN+rVV10's. The slab is periodic in its plane, so two bonded atoms may be printed a cell apart.", "the path's start": "Ni49 0.01 5.65 11.98; Ni52 1.23 3.53 11.98; Ni53 2.46 5.66 11.98; S65 1.46 4.87 15.92; F66 0.32 5.49 15.04; F67 1.46 3.58 15.01; F68 0.38 4.21 16.86; F69 2.55 5.52 14.98; F70 1.47 6.15 16.83; F71 2.61 4.24 16.80", "the saddle": "Ni49 -0.01 5.66 12.01; Ni52 1.23 3.51 12.01; Ni53 2.47 5.66 12.01; S65 1.25 4.96 15.32; F66 0.05 5.62 14.30; F67 1.27 3.58 14.32; F68 0.12 4.29 16.21; F69 2.43 5.65 14.30; F70 1.23 6.28 16.20; F71 2.39 4.32 16.22", "the path's end": "Ni49 -0.02 5.67 12.03; Ni52 1.23 3.51 12.03; Ni53 2.48 5.67 12.03; S65 1.23 4.95 15.04; F66 -0.47 5.93 13.86; F67 1.23 3.01 13.87; F68 0.08 4.29 15.88; F69 2.92 5.92 13.87; F70 1.23 6.27 15.89; F71 2.37 4.29 15.88"}, "notes_on_the_results": {"doubts": ["By the path's end, S65–F67 and S65–F69 parted too. The search didn't ask for that, and the energies include it."]}, "run_times": ["search for the step's paths with the learned potential PET-MAD and D3(BJ), 2 runs (71 atoms): 2,914 to 5,004 s each on 16 vCPUs (AMD EPYC).", "starts for a second search with the learned potential PET-MAD and D3(BJ), 2 runs (71 atoms): 197 to 282 s each on 8 vCPUs (Intel Xeon).", "searches for saddles and their ends with a learned potential, and not DFT, 2 runs (71 atoms): 50 to 118 s each on one shared H100.", "r²SCAN+rVV10 relaxation, with the learned potential PET-MAD choosing the steps, 13 runs (64 to 71 atoms): 639 to 3,860 s each on 16 vCPUs (AMD EPYC, AMD EPYC 9755, Intel Xeon, Intel Xeon Platinum 8259CL).", "r²SCAN+rVV10 single point, with a search for lower electronic states, 16 runs (64 to 71 atoms): 418 to 1,108 s each on 16 vCPUs (AMD EPYC, AMD EPYC 9755, Intel Xeon, Intel Xeon 6975P-C, Intel Xeon Platinum 8488C).", "r²SCAN+rVV10 relaxation of a molecule in the DFT code, with the learned potential PET-MAD choosing the steps (7 atoms): 19 s on 8 vCPUs (AMD EPYC).", "r²SCAN+rVV10 single point of a molecule in the DFT code, with a search for lower electronic states (7 atoms): 17 s on 8 vCPUs (AMD EPYC).", "r²SCAN+rVV10 search for saddles and their ends in the DFT code, with the learned potential PET-MAD choosing the steps, 2 runs (71 atoms): 14,621 to 21,555 s each on 16 vCPUs (AMD EPYC, Intel Xeon).", "search for the lowest product with the learned potential PET-MAD and D3(BJ) (71 atoms): 631 s on 16 vCPUs (AMD EPYC).", "rev-vdW-DF2 single point of a molecule in the DFT code, with a search for lower electronic states (7 atoms): 13 s on 8 vCPUs (AMD EPYC).", "RPBE single point of a molecule in the DFT code, with a search for lower electronic states (7 atoms): 8 s on 8 vCPUs (AMD EPYC).", "rev-vdW-DF2 single point, with a search for lower electronic states, 4 runs (64 to 71 atoms): 171 to 527 s each on 16 vCPUs (AMD EPYC, AMD EPYC 9755, Intel Xeon).", "RPBE single point, with a search for lower electronic states, 4 runs (64 to 71 atoms): 219 to 407 s each on 16 vCPUs (AMD EPYC, AMD EPYC 9755, Intel Xeon).", "r²SCAN+rVV10 force constants by finite differences in the DFT code, 6 runs (64 to 71 atoms): 532 to 8,934 s each on 16 vCPUs (AMD EPYC, AMD EPYC 9755, Intel Xeon 6975P-C, Intel Xeon Platinum 8259CL).", "r²SCAN+rVV10 force constants by finite differences in the DFT code (7 atoms): 94 s on 8 vCPUs (AMD EPYC).", "rev-vdW-DF2 single points on 3 structures in the DFT code, with a search for lower electronic states (71 atoms): 882 s on 16 vCPUs (Intel Xeon 6975P-C).", "RPBE single points on 3 structures in the DFT code, with a search for lower electronic states (71 atoms): 1,443 s on 16 vCPUs (Intel Xeon Platinum 8488C)."]}